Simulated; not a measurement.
{"formula": "Ba2NdMoO6", "space_group": "C2/m", "property": "electric field gradients and quadrupole couplings", "method": {"name": "r²SCAN+U (U = 2.7 eV on Mo)", "program": "our DFT code", "known_error": "In our tests on 74 crystals, none a known magnet or with a U, 83 quadrupole couplings lay typically 10% from the measured ones, but small ones can be far off, and in four salts with nearly degenerate d orbitals Fe's Mössbauer splittings were mostly 1.6 to 3 times too large."}, "notes": ["The gradients are for atoms at rest. Vzz is the tensor's principal value of largest size. A coupling is the size of eQVzz/h, for the isotope's tabulated quadrupole moment Q (Stone, IAEA, INDC(NDS)-0833, 2021). A site's number counts its element's sites in the structure's order.", "The gradients are those of the magnetic state, whose order, uneven filling of the orbitals or slight distortion can give a site a gradient or an asymmetry that the structure's symmetry forbids. Where it makes a site's atoms differ, the largest is given. An NQR line leaves out the hyperfine field of that order, which would split it.", "Any hyperfine field from the 4f moments of Nd is left out.", "The remaining notes are on the crystal's structure and ground state.", "A measured crystal that otherwise matches it is reported with a distortion to a lower symmetry, which the calculated one lacks.", "Nd is calculated as trivalent, with its 4f electrons held in the core, so their moment and levels are left out. Its PAW file is pslibrary's, regenerated with an added f projector that was set by agreement with VASP.", "The gap in r²SCAN+U may be too narrow, but a U on Mo or W can also open a gap in a crystal that is really a metal.", "r²SCAN+U can choose the wrong magnetic order, or give one to a crystal that really has none.", "A U can give moments to a compound with one d electron that really has none, as it does the metal SrVO₃, and VO₂, whose ions really pair.", "With a U, an order of the d orbitals can distort a crystal far more than it really does."], "caution": "Some of these results are doubtful; see the notes after them.", "values": {"sites": {"Ba": {"Vzz_1e21_V_per_m2": -2.7, "asymmetry": 0.75, "isotope": "137Ba", "quadrupole_coupling_size_MHz": 15.4, "highest_NQR_line_MHz": 8.41}, "Nd": {"Vzz_1e21_V_per_m2": null}, "Mo": {"Vzz_1e21_V_per_m2": 6.57, "asymmetry": 0.13, "isotope": "95Mo", "quadrupole_coupling_size_MHz": 3.49, "highest_NQR_line_MHz": 1.04}, "O1": {"Vzz_1e21_V_per_m2": -0.83, "asymmetry": 0.89, "Vzz_axis": "at 32° to its shortest bond (to Mo)", "isotope": "17O", "quadrupole_coupling_size_MHz": 0.515, "highest_NQR_line_MHz": 0.139}, "O2": {"Vzz_1e21_V_per_m2": -2.03, "asymmetry": 0.72, "isotope": "17O", "quadrupole_coupling_size_MHz": 1.26, "highest_NQR_line_MHz": 0.348}}}, "structure": {"cell": {"a": 10.367, "b": 6.083, "c": 6.123, "beta": 125.72}, "sites": [["Ba", "4i", 0.248, 0, 0.7407], ["Nd", "2a", 0, 0, 0], ["Mo", "2d", 0, 0.5, 0.5], ["O", "4i", 0.2771, 0, 0.217], ["O", "8j", 0.0331, 0.266, 0.3028]], "relaxed_in": "r²SCAN+U (U = 2.7 eV on Mo)", "starting_structure": "a calculated one from the Materials Project"}, "ground_state": {"method": "r²SCAN+U", "program": "our DFT code", "energy_above_hull_meV_per_atom": 4, "magnetic_order_without_4f_moments": "antiferromagnetic"}, "notes_on_the_results": {"notes": ["In 10²¹ V/m², Vzz comes out as +5.4 (asymmetry 0.96) at Nd. That isn't given as a value, since the 4f electrons are frozen as a round shell, which leaves out their own gradient.", "By Löwdin's projections, O1's p orbital along the axis of Vzz holds 1.64 electrons, and the two across it 1.65 each on average; O2's p orbital along the axis of Vzz holds 1.70 electrons, and the two across it 1.64 each on average. These counts move charge from anions to cations, so they compare only between sites with like neighbours, and to about 0.03 electron. In our tests an imbalance of under 0.2 electron followed the gradient poorly.", "Where the asymmetry is near 1, Vzz's sign and axis say little.", "The remaining notes are on the crystal's structure and ground state.", "The crystal's relaxation began in space group Fm-3m with 10 atoms in the primitive cell, and didn't keep that symmetry.", "The electrons with a U may settle in several states, and this is the lowest that a search found in this cell."]}, "run_times": {"this_property": ["Our DFT code, r²SCAN+U single point with electric field gradients (20 atoms, 108 k-points, spin-polarised): 60 s on 16 vCPUs (AMD EPYC).", "Our DFT code, r²SCAN+U single point (20 atoms, 108 k-points, spin-polarised): 67 s on 16 vCPUs (AMD EPYC).", "Together these used 34 vCPU-minutes."]}}